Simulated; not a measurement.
{"molecule": "NiOI", "what": "The cross section and rate for the ionisation of iodooxonickel by electrons, with its polarisability, in the gas", "formula": "INiO", "about": "Each species is calculated as one molecule in vacuum, in its lowest form found. Molecules are chosen to fill series, and some have never been made.", "series": ["The ions of MOI, in the gas", "The ions of Ni(O)X, in the gas"], "method": {"structure": "The lowest form found of the neutral, a quartet, from starts that the learned potential OrbMol-v2 proposed. It was relaxed in ωB97X-D3(BJ), in PySCF.", "cross_section": "The binary-encounter-Bethe (BEB) model of Kim and Rudd (Phys. Rev. A 50, 3954), a formula with no fitted constant, on the binding and kinetic energies of Hartree–Fock orbitals from PySCF 2.15.1. Those are in def2-TZVP. The level with the largest share (92%) of the orbital that ωB97X-D3(BJ)'s ion lacks is moved to ωB97M-V's vertical ionisation energy, as is any that lies above that, and the others keep Hartree–Fock's energies, which are often too deep. The rates depend strongly on those levels, so they're rougher than the peak. It's the total over all the ions that a collision gives, but leaves out excitation followed by autoionisation. Orbitals of like energies are listed together. Atoms beyond Ne have that basis uncontracted, and SBKJC core potentials, after Huo and Kim (Chem. Phys. Lett. 319, 576). Ionisation from those cores is left out.", "on_G₀W₀'s_levels": "The same sum, on ωB97X-D3(BJ)'s orbitals in that basis, with their binding energies from PySCF's G₀W₀ (density-fitted, by analytic continuation), and with no level moved. Each estimates a band of the photoelectron spectrum, without spin–orbit coupling, though beyond about 20 eV a real band often breaks up into satellites. Levels that DFT puts deeper than 40 eV only keep DFT's energies, and are marked so. A level's make-up is Löwdin's, in the free atoms' orbitals. Each spin has levels of its own, which only roughly stand for the ion's multiplets.", "dipole_and_polarisability": "ωB97M-V without its VV10 term, in PySCF, with all electrons in x2c-TZVPPall and diffuse functions. The polarisability is the electronic part alone, from the dipole in small static fields."}, "checks_against_measurements": ["On 1 measured peak cross section of a transition metal's compound, BEB on Hartree–Fock's levels is off by 0.30 Å² (2.0%), but that is too few to judge. BEB on G₀W₀'s levels is off by 9.7%.", "The rates, and the cross sections away from the peak, aren't checked.", "On 23 measured first photoelectron bands of transition metals' compounds (mostly closed shells), G₀W₀ is off by a mean of 0.25 eV (2.6%) and at most 0.7 eV, which passes the limit of 5% that was set beforehand. Their deeper levels aren't checked.", "On 16 measured polarisabilities (of hydrides, halides, three metallocenes and OsO4), ωB97M-V is off by a mean of 0.31 Å³ (3.6%), which passes the limit of 6% that was set beforehand, as do its trends. It had no case like this one, so this counts as unchecked."], "doubts": ["Some of these results are doubtful; see the notes after them."], "vertical_ionisation_energy_eV": {"ωB97M-V": 9.56, "PBE0-D3(BJ)": 9.64, "r²SCAN-D4": 9.67, "B2GP-PLYP-D3(BJ)": 9.62, "CCSD(T)": 9.6}, "Hartree–Fock_orbitals_[binding_eV,kinetic_eV,electrons]": [[10.3, 15.5, 3, "moved to the ionisation energy"], [10.4, 13.2, 1], [11.8, 18.0, 2], [13.3, 58.1, 1], [14.1, 88.2, 1], [14.7, 74.7, 1], [14.9, 86.9, 1], [16.8, 94.1, 1], [18.4, 240.4, 1], [18.7, 203.2, 1], [19.1, 232.8, 1], [20.8, 237.4, 2], [22.1, 217.1, 2], [22.9, 242.5, 1], [24.2, 13.1, 1], [24.4, 36.0, 1], [31.9, 79.7, 1], [36.6, 84.6, 1], [88.0, 125.6, 3], [95.1, 127.6, 3], [134.6, 66.3, 1], [140.6, 67.0, 1], [560.0, 794.6, 2]], "BEB_cross_section_Å²": {"10 eV": 0.14, "12 eV": 0.967, "15 eV": 2.48, "20 eV": 4.59, "30 eV": 7.11, "50 eV": 8.87, "70 eV": 9.09, "100 eV": 8.71, "200 eV": 7.0, "500 eV": 4.3, "1000 eV": 2.69}, "its_peak": {"eV": 66, "Å²": 9.1}, "BEB_rate_coefficient_for_Maxwellian_electrons_m³_per_s": {"kT = 2 eV": {"value": 4.5e-16, "with_the_methods'_highest_and_lowest_ionisation_energies": [4.3e-16, 4.5e-16]}, "kT = 3 eV": {"value": 3.2e-15, "with_the_methods'_highest_and_lowest_ionisation_energies": [3e-15, 3.2e-15]}, "kT = 5 eV": {"value": 1.7e-14, "with_the_methods'_highest_and_lowest_ionisation_energies": [1.7e-14, 1.7e-14]}, "kT = 10 eV": {"value": 7.6e-14, "with_the_methods'_highest_and_lowest_ionisation_energies": [7.5e-14, 7.6e-14]}}, "on_G₀W₀'s_levels": {"G₀W₀_levels_[binding_eV,kinetic_eV,electrons,make-up]": [[9.9, 17.7, 2, "92% I 5p"], [9.9, 22.6, 2, "96% I 5p"], [11.2, 23.9, 1, "76% I 5p"], [11.4, 19.2, 1, "81% I 5p"], [11.7, 203.2, 1, "81% Ni 3d"], [11.9, 237.8, 1, "100% Ni 3d"], [12.5, 97.9, 1, "63% O 2p, 33% Ni 3d"], [12.7, 125.8, 1, "57% O 2p, 31% Ni 3d"], [12.9, 109.4, 1, "78% O 2p"], [13.0, 190.4, 1, "82% Ni 3d"], [13.3, 142.7, 1, "62% O 2p, 35% Ni 3d"], [13.5, 240.2, 2, "98% Ni 3d"], [14.1, 115.6, 1, "51% O 2p, 35% Ni 3d"], [15.6, 199.6, 1, "79% Ni 3d, 20% O 2p"], [15.9, 165.8, 1, "63% Ni 3d, 37% O 2p"], [16.3, 175.2, 1, "62% Ni 3d, 29% O 2p"], [21.0, 11.8, 1, "93% I 5s"], [21.1, 13.7, 1, "92% I 5s"], [28.2, 82.1, 1, "89% O 2s"], [31.0, 86.0, 1, "91% O 2s"], [76.0, 125.2, 3, "100% Ni 3p", "DFT's"], [77.9, 126.2, 2, "100% Ni 3p", "DFT's"], [80.1, 127.0, 1, "99% Ni 3p", "DFT's"], [117.0, 65.9, 1, "99% Ni 3s", "DFT's"], [119.6, 66.5, 1, "99% Ni 3s", "DFT's"], [524.9, 794.0, 2, "100% O 1s", "DFT's"]], "BEB_cross_section_Å²": {"10 eV": 0.0324, "12 eV": 0.834, "15 eV": 2.41, "20 eV": 4.68, "30 eV": 7.5, "50 eV": 9.58, "70 eV": 9.96, "100 eV": 9.71, "200 eV": 8.03, "500 eV": 5.06, "1000 eV": 3.2}, "its_peak": {"eV": 72, "Å²": 9.96}, "BEB_rate_coefficient_for_Maxwellian_electrons_m³_per_s": {"kT = 2 eV": 4e-16, "kT = 3 eV": 3e-15, "kT = 5 eV": 1.7e-14, "kT = 10 eV": 7.9e-14}, "agreement": "Its first level, at 9.86 eV, is within 1% of ωB97M-V's vertical ionisation energy without its spin–orbit shift. Its peak is 9% above that on Hartree–Fock's levels, and its rate at kT = 3 eV is 5% below theirs."}, "in_ωB97M-V": {"dipole_moment_D": 0.45, "mean_polarisability_Å³": 10.3}, "atoms_in_ωB97X-D3(BJ)_Å": "Ni 0.000 0.000 0.000; O -0.759 0.921 1.131; I 1.111 -1.355 -1.652", "notes_on_the_results": {"doubts": ["The spin–orbit shift, which is only rough for a transition metal's ions, is 0.32 eV for the vertical ionisation energy.", "In ωB97M-V, NiOI⁺ at the neutral's structure is a mixture of spins (⟨S²⟩ is 2.99, against 2.00 for a pure triplet), and no energy is corrected for that."]}, "run_times": ["ωB97X-D3(BJ) relaxations of a neutral species, with its vibrations, and its single points in four functionals and with spin–orbit coupling, and its ions at that structure, its Hartree–Fock orbitals and its dipole in small fields, in PySCF (3 atoms): 1,100 s on 4 vCPUs (AMD EPYC).", "ωB97X-D3(BJ) single points of a neutral and its cation, with the neutral's Hartree–Fock orbitals and G0W0 levels, in PySCF (3 atoms): 126 s on 4 vCPUs (Intel Xeon)."]}